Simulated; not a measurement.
{"formula": "KNa2Ni2O4", "space_group": "P2_1/c", "property": "Bader charges", "method": {"name": "r²SCAN+U (U = 2.4 eV on Ni), with Bader's analysis of the density", "program": "our DFT code", "known_error": "In our tests on over 100 crystals, our DFT code's and VASP's mean charges of an element differed by 0.01 e in the median, and by about 0.3 e at most, in perchlorates, where our DFT code's match a calculation with all the electrons."}, "notes": ["Sites are numbered by element in the order of the structure's list, and are given only where an element's atoms differ by 0.05 e or more.", "A Bader charge is not an oxidation state: in a salt it's usually smaller, and in an alloy it also counts how the atoms share the space.", "Our own script averages the atoms' charges, and gives any maximum of the density on a bond between two like atoms of a non-metal or metalloid to those atoms.", "The remaining notes are on the crystal's structure and ground state.", "In our tests on oxides, the gap in r²SCAN with a U missed measured ones by 0.5 eV on average, and was about as often too wide as too narrow.", "r²SCAN+U can choose the wrong magnetic order, or give one to a crystal that really has none."], "caution": "The crystal's structure or ground state is in some doubt; see the notes after the results.", "values": {"mean_charges_e": {"K": 0.82, "Na": 0.87, "Ni": 1.07, "O": -1.18}, "charges_of_unlike_sites_e": {"Ni1": 0.95, "Ni2": 1.19, "O1": -1.22, "O2": -1.2, "O3": -1.14, "O4": -1.15}, "mean_basin_volumes_Å3": {"K": 19.8, "Na": 8.6, "Ni": 13.4, "O": 15.2}}, "structure": {"cell": {"a": 5.7, "b": 10.695, "c": 9.013, "beta": 114.81}, "sites": [["K", "4e", 0.1737, 0.1105, 0.4574], ["Na", "4e", 0.1127, 0.7007, 0.3753], ["Na", "4e", 0.1144, 0.0792, 0.8946], ["Ni", "4e", 0.4573, 0.5833, 0.6976], ["Ni", "4e", 0.4934, 0.6658, 0.2391], ["O", "4e", 0.2247, 0.7169, 0.6589], ["O", "4e", 0.2364, 0.0509, 0.1786], ["O", "4e", 0.2947, 0.5417, 0.2516], ["O", "4e", 0.3048, 0.2108, 0.7716]], "relaxed_in": "r²SCAN+U (U = 2.4 eV on Ni)", "starting_structure": "a calculated one from the Materials Project"}, "ground_state": {"method": "r²SCAN+U", "program": "our DFT code", "energy_above_hull_meV_per_atom": 12, "magnetic_order": "ferromagnetic", "kind_of_order_is_decided_in_this_method": false}, "notes_on_the_results": {"notes": ["The remaining notes are on the crystal's structure and ground state.", "The magnetic order is undecided, since the lowest states are too close to rank with confidence."]}, "run_times": {"this_property": ["Our DFT code, r²SCAN+U single point with Bader charges (36 atoms, 96 k-points, spin-polarised): 2.0 min on 16 vCPUs (AMD EPYC)."]}}